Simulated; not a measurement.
{"material": "Be₄B on Ge(110)", "family": "metallic compounds on silicon and germanium", "design": {"semiconductor": "Ge", "face": "(110)", "contact": "Be4B"}, "name": "Be₄B on Ge(110)", "semiconductor": "Ge", "semiconductor_face": "(110)", "contact": "Be4B", "contact_structure": "relaxed from COD 1511458", "contact_space_group": "P4/nmm", "spin": "none, so any magnetic order is left out", "terminating_element": null, "segregated_element": null, "method": "Periodic cells of alternating semiconductor and contact, each with two interfaces and its own orientation of the contact, which takes the strain. The learned potential PET-MAD chose each cell's endings and arrangement. Our DFT code then relaxed all but the semiconductor's middle in r²SCAN (PAW, 480 eV). A barrier joins r²SCAN's Fermi level to the bulk's HSE06 band edges through the electrostatic potential in that middle, with spin–orbit coupling in the valence edge. It and the interface energy are means of the cell's two interfaces. The interface energy is against the bulk semiconductor and the strained contact, whose strain energy is the learned potential's, at the chemical potentials given, which are in the middle of any range that is left free, and against the pure element for any added atoms. That with no reservoir has each cell at the potentials that favour it least, of those that the two crystals allow. A relaxation has settled once its forces are under 0.12 eV/Å and the next step promises under 0.03 eV, or once they are under 0.35 eV/Å and two steps have gained under 0.03 eV.", "check_against_measurements": {"summary": "This method failed its comparison with measurements on such contacts. Against published barriers of 12 compound contacts on Si and Ge, half of them sputtered nitrides and most with one reading, it was 0.30 eV off (root mean square). The difference between two contacts was 0.36 eV off, which is worse than the 0.26 eV of predicting none, and had the right sign in only 7 of 18 pairs that differ by 0.2 eV or more. Three of the nitrides, including the worst miss, had an amorphous layer at the interface, which the calculation lacks, but it fails without them too. SiGe and interface energies are unchecked. So these values are this method's, and aren't known to be a real contact's.", "properties": {}}, "known_limit": "In the comparison with measurements, six of the seven contacts on Ge whose electron barriers were calculated under 0.35 eV measure 0.49 to 0.60 eV. So a low calculated electron barrier on Ge, or a high one for holes, is probably not a real contact's.", "notes": ["every interface is clean and at 0 K; the search lets the outer 3 to 4 Å of each crystal mix, which for a reactive metal can take up most or all of the contact, as that may be only 11 Å thick", "the search is short and can miss the lowest arrangement, and the barriers have no image lowering or band bending", "the k-mesh is shifted to leave out the zone's centre, so states at a band's very edge aren't sampled; a negative barrier means that the Fermi level lies in the band, and its size is rough", "VASP supplied the band edges' small steps from the k-mesh to the true extrema, and the spin–orbit shift"], "caution": "Some of these results are doubtful; see the notes after them.", "electron_barrier_eV": 0.3, "hole_barrier_eV": 0.36, "hse06_band_gap_eV": 0.65, "interface_energy_J_per_m2": 1.37, "interface_energy_with_no_reservoir_J_per_m2": 1.38, "values_are": "means over the cells", "cells_without_a_result": 0, "barrier_standard_error_eV": 0.14, "barrier_standard_error_is": "from these cells' scatter", "chemical_potentials_against_the_elements_eV": {"Ge": 0.0, "Be": -0.01, "B": -0.04}, "cells": [{"contact_face": "(001)", "contact_strains_percent": [3.8, -2.2], "area_angstrom2": 68.3, "formula": "B24Be84Ge78", "electron_barrier_eV": 0.12, "hole_barrier_eV": 0.53, "interface_energy_J_per_m2": 1.32, "k_mesh": [4, 4, 1], "largest_force_eV_per_angstrom": 0.066, "relaxation_settled": true, "thickest_mixed_layer_angstrom": 0.0, "contact_atoms": 108, "contact_atoms_over_3.6_angstrom_from_the_semiconductors": 78, "structure_from_the_learned_potential": {"lattice_angstrom": [[4.013, 5.676, 0.0], [-8.027, 5.676, 0.0], [-0.369, -3.349, 39.499]], "species": ["Be", "Be", "Be", "Be", "Be", "Be", "Be", "Be", "Be", "Be", "Be", "Be", "B", "B", "B", "B", "B", "B", "Be", "Be", "Be", "Be", "Be", "Be", "Be", "Be", "Be", "Be", "Be", "Be", "Ge", "Ge", "Ge", "Ge", "Ge", "Ge", "Ge", "Ge", "Ge", "Ge", "Ge", "Ge", "Ge", "Ge", "Ge", "Ge", "Ge", "Ge", "Ge", "Ge", "Ge", "Ge", "Ge", "Ge", "Ge", "Ge", "Ge", "Ge", "Ge", "Ge", "Ge", "Ge", "Ge", "Ge", "Ge", "Ge", "Ge", "Ge", "Ge", "Ge", "Ge", "Ge", "Ge", "Ge", "Ge", "Ge", "Ge", "Ge", "Ge", "Ge", "Ge", "Ge", "Ge", "Ge", "Ge", "Ge", "Ge", "Ge", "Ge", "Ge", "Ge", "Ge", "Ge", "Ge", "Ge", "Ge", "Ge", "Ge", "Ge", "Ge", "Ge", "Ge", "Ge", "Ge", "Ge", "Ge", "Ge", "Ge", "Be", "Be", "Be", "Be", "Be", "Be", "Be", "Be", "Be", "Be", "Be", "Be", "B", "B", "B", "B", "B", "B", "Be", "Be", "Be", "Be", "Be", "Be", "Be", "Be", "Be", "Be", "Be", "Be", "B", "B", "B", "B", "B", "B", "Be", "Be", "Be", "Be", "Be", "Be", "Be", "Be", "Be", "Be", "Be", "Be", "Be", "Be", "Be", "Be", "Be", "Be", "Be", "Be", "Be", "Be", "Be", "Be", "Be", "Be", "Be", "Be", "Be", "Be", "Be", "Be", "Be", "Be", "Be", "Be", "B", "B", "B", "B", "B", "B"], "cartesian_positions_angstrom": [[1.34, 4.02, -16.273], [-3.341, 3.082, -16.272], [-0.666, 1.192, -16.248], [-1.331, 5.909, -16.244], [-4.017, 7.82, -16.217], [-6.011, 4.956, -16.216], [-4.34, 10.177, -16.219], [-1.67, 8.274, -16.219], [-1.0, 3.551, -16.233], [-6.347, 7.311, -16.188], [-3.677, 5.466, -16.184], [1.009, 6.39, -16.178], [-3.003, 9.228, -15.064], [0.321, 2.576, -15.066], [-2.318, 4.524, -15.061], [2.331, 5.456, -15.031], [-0.315, 7.318, -15.029], [-5.01, 6.39, -14.99], [1.27, 4.038, -14.133], [-3.264, 3.055, -14.132], [-4.319, 10.243, -14.116], [-1.688, 8.217, -14.115], [-0.997, 3.553, -14.105], [-6.285, 7.446, -14.058], [-3.743, 5.33, -14.056], [-0.764, 1.24, -14.059], [-1.25, 5.872, -14.05], [-3.948, 7.798, -14.007], [-6.072, 4.983, -14.002], [0.999, 6.378, -13.986], [0.003, 4.512, -12.207], [-1.997, 2.606, -12.202], [-5.806, 8.724, -12.174], [-4.228, 4.048, -12.178], [-3.784, 10.172, -11.933], [-2.232, 8.267, -11.933], [-4.081, 5.561, -10.132], [-5.95, 7.212, -10.131], [-1.997, 1.428, -10.05], [0.002, 5.672, -10.046], [-2.071, 6.947, -9.95], [0.072, 0.144, -9.95], [-5.97, 8.524, -8.043], [-4.06, 4.246, -8.045], [-2.026, 2.859, -8.039], [-2.03, 8.48, -8.022], [0.025, 4.236, -8.039], [-3.987, 9.966, -8.021], [-2.007, 7.095, -6.02], [-6.02, 7.095, -6.02], [2.007, 7.095, -6.02], [-4.013, 5.676, -6.02], [-8.027, 5.676, -6.02], [0.0, 5.676, -6.02], [-4.013, 4.257, -4.013], [-4.013, 9.932, -4.013], [0.0, 4.257, -4.013], [-2.007, 8.514, -4.013], [-6.02, 8.514, -4.013], [-2.007, 2.838, -4.013], [-2.007, 7.095, -2.007], [-6.02, 7.095, -2.007], [2.007, 7.095, -2.007], [-4.013, 5.676, -2.007], [-8.027, 5.676, -2.007], [0.0, 5.676, -2.007], [-4.013, 4.257, 0.0], [-4.013, 9.932, 0.0], [0.0, 4.257, 0.0], [-2.007, 8.514, 0.0], [-6.02, 8.514, 0.0], [-2.007, 2.838, 0.0], [-2.007, 7.095, 2.007], [-6.02, 7.095, 2.007], [2.007, 7.095, 2.007], [-4.013, 5.676, 2.007], [-8.027, 5.676, 2.007], [0.0, 5.676, 2.007], [-4.013, 4.257, 4.013], [-4.013, 9.932, 4.013], [0.0, 4.257, 4.013], [-2.007, 8.514, 4.013], [-6.02, 8.514, 4.013], [-2.007, 2.838, 4.013], [-2.007, 7.095, 6.02], [-6.02, 7.095, 6.02], [2.007, 7.095, 6.02], [-4.013, 5.676, 6.02], [-8.027, 5.676, 6.02], [0.0, 5.676, 6.02], [-3.992, 4.29, 8.023], [-3.996, 9.911, 8.04], [-0.054, 4.247, 8.045], [-2.035, 2.804, 8.021], [1.979, 2.86, 8.037], [-1.962, 8.524, 8.043], [1.931, 6.942, 9.946], [-3.949, 5.822, 9.952], [-6.022, 7.098, 10.044], [-4.022, 11.342, 10.051], [-0.076, 5.555, 10.135], [-1.941, 7.21, 10.13], [-2.25, 2.585, 11.93], [-3.789, 4.501, 11.938], [-0.226, 4.027, 12.171], [-1.794, 8.716, 12.176], [-6.026, 8.266, 12.199], [-4.028, 10.183, 12.215], [-7.066, 6.34, 13.983], [-2.095, 4.954, 14.0], [0.032, 7.771, 14.003], [2.724, 5.852, 14.053], [-4.815, 6.889, 14.054], [0.24, 5.296, 14.056], [-2.297, 7.418, 14.054], [-5.033, 9.207, 14.102], [-1.716, 2.516, 14.114], [-4.353, 4.534, 14.117], [0.726, 3.021, 14.129], [-2.764, 9.678, 14.13], [-1.028, 6.357, 14.989], [-0.346, 1.615, 15.03], [-5.727, 5.426, 15.03], [-3.721, 8.22, 15.063], [1.665, 4.494, 15.064], [-3.036, 3.52, 15.066], [-7.048, 6.36, 16.175], [0.305, 5.435, 16.185], [-2.365, 7.28, 16.184], [-1.703, 2.568, 16.218], [-5.046, 9.191, 16.231], [-4.375, 4.469, 16.22], [-2.029, 4.925, 16.215], [-0.034, 7.789, 16.216], [-4.708, 6.834, 16.245], [2.653, 5.876, 16.247], [0.639, 3.052, 16.271], [-2.706, 9.665, 16.272], [-0.701, 3.983, 17.454], [-6.047, 7.777, 17.469], [-3.37, 5.882, 17.449], [1.307, 6.824, 17.449], [-4.039, 10.607, 17.472], [-1.364, 8.725, 17.453], [-2.039, 4.932, 18.368], [0.637, 3.041, 18.389], [-4.708, 6.829, 18.379], [-0.032, 7.773, 18.366], [2.644, 5.877, 18.381], [-2.7, 9.664, 18.39], [-1.705, 2.565, 18.38], [-7.05, 6.355, 18.372], [-4.375, 4.466, 18.382], [0.303, 5.404, 18.368], [-5.044, 9.192, 18.394], [-2.369, 7.304, 18.366], [-0.705, 3.988, 19.607], [-6.048, 7.771, 19.612], [-3.367, 5.885, 19.607], [1.299, 6.826, 19.604], [-4.036, 10.613, 19.61], [-1.362, 8.714, 19.613], [-3.045, 3.51, 19.888], [-0.365, 1.624, 19.884], [-5.708, 5.408, 19.889], [-1.038, 6.357, 19.883], [1.637, 4.458, 19.885], [-3.698, 8.245, 19.891], [-2.038, 4.929, 21.115], [0.638, 3.04, 21.124], [-4.707, 6.829, 21.116], [-0.03, 7.766, 21.131], [2.645, 5.878, 21.102], [-2.702, 9.667, 21.128], [-1.705, 2.565, 21.118], [-7.05, 6.353, 21.106], [-4.374, 4.463, 21.127], [0.3, 5.406, 21.106], [-5.044, 9.193, 21.114], [-2.368, 7.297, 21.13], [-3.042, 3.511, 22.051], [-0.365, 1.617, 22.028], [-5.712, 5.411, 22.044], [-1.035, 6.344, 22.046], [1.64, 4.462, 22.028], [-3.706, 8.245, 22.049]]}, "structure_relaxed_in_r2scan": {"lattice_angstrom": [[4.013, 5.676, 0.0], [-8.027, 5.676, 0.0], [-0.367, -3.344, 39.512]], "species": ["Be", "Be", "Be", "Be", "Be", "Be", "Be", "Be", "Be", "Be", "Be", "Be", "B", "B", "B", "B", "B", "B", "Be", "Be", "Be", "Be", "Be", "Be", "Be", "Be", "Be", "Be", "Be", "Be", "Ge", "Ge", "Ge", "Ge", "Ge", "Ge", "Ge", "Ge", "Ge", "Ge", "Ge", "Ge", "Ge", "Ge", "Ge", "Ge", "Ge", "Ge", "Ge", "Ge", "Ge", "Ge", "Ge", "Ge", "Ge", "Ge", "Ge", "Ge", "Ge", "Ge", "Ge", "Ge", "Ge", "Ge", "Ge", "Ge", "Ge", "Ge", "Ge", "Ge", "Ge", "Ge", "Ge", "Ge", "Ge", "Ge", "Ge", "Ge", "Ge", "Ge", "Ge", "Ge", "Ge", "Ge", "Ge", "Ge", "Ge", "Ge", "Ge", "Ge", "Ge", "Ge", "Ge", "Ge", "Ge", "Ge", "Ge", "Ge", "Ge", "Ge", "Ge", "Ge", "Ge", "Ge", "Ge", "Ge", "Ge", "Ge", "Be", "Be", "Be", "Be", "Be", "Be", "Be", "Be", "Be", "Be", "Be", "Be", "B", "B", "B", "B", "B", "B", "Be", "Be", "Be", "Be", "Be", "Be", "Be", "Be", "Be", "Be", "Be", "Be", "B", "B", "B", "B", "B", "B", "Be", "Be", "Be", "Be", "Be", "Be", "Be", "Be", "Be", "Be", "Be", "Be", "Be", "Be", "Be", "Be", "Be", "Be", "Be", "Be", "Be", "Be", "Be", "Be", "Be", "Be", "Be", "Be", "Be", "Be", "Be", "Be", "Be", "Be", "Be", "Be", "B", "B", "B", "B", "B", "B"], "cartesian_positions_angstrom": [[1.354, 4.032, -16.263], [-3.355, 3.07, -16.263], [-0.66, 1.201, -16.25], [-1.341, 5.901, -16.252], [-4.002, 7.83, -16.241], [-6.024, 4.951, -16.239], [-4.34, 10.182, -16.234], [-1.674, 8.272, -16.234], [-0.999, 3.552, -16.253], [-6.342, 7.324, -16.207], [-3.686, 5.453, -16.205], [1.007, 6.389, -16.21], [-3.006, 9.228, -15.062], [0.316, 2.568, -15.055], [-2.317, 4.536, -15.056], [2.326, 5.445, -15.027], [-0.313, 7.335, -15.027], [-5.013, 6.39, -14.983], [1.266, 4.017, -14.134], [-3.272, 3.092, -14.135], [-4.34, 10.205, -14.112], [-1.672, 8.25, -14.111], [-1.002, 3.551, -14.134], [-6.284, 7.442, -14.064], [-3.741, 5.341, -14.062], [-0.755, 1.216, -14.09], [-1.242, 5.886, -14.091], [-3.947, 7.803, -14.07], [-6.072, 4.972, -14.071], [1.009, 6.394, -14.036], [-0.021, 4.497, -12.191], [-1.984, 2.6, -12.195], [-5.817, 8.745, -12.15], [-4.213, 4.034, -12.15], [-3.78, 10.188, -11.91], [-2.236, 8.269, -11.91], [-4.082, 5.558, -10.087], [-5.945, 7.219, -10.088], [-2.005, 1.429, -10.024], [0.001, 5.671, -10.023], [-2.068, 6.954, -9.933], [0.065, 0.148, -9.931], [-5.97, 8.545, -8.024], [-4.061, 4.229, -8.025], [-2.023, 2.857, -8.028], [-2.037, 8.475, -8.008], [0.019, 4.239, -8.029], [-3.979, 9.974, -8.01], [-2.007, 7.095, -6.02], [-6.02, 7.095, -6.02], [2.007, 7.095, -6.02], [-4.013, 5.676, -6.02], [-8.027, 5.676, -6.02], [0.0, 5.676, -6.02], [-4.013, 4.257, -4.013], [-4.013, 9.932, -4.013], [0.0, 4.257, -4.013], [-2.007, 8.514, -4.013], [-6.02, 8.514, -4.013], [-2.007, 2.838, -4.013], [-2.007, 7.095, -2.007], [-6.02, 7.095, -2.007], [2.007, 7.095, -2.007], [-4.013, 5.676, -2.007], [-8.027, 5.676, -2.007], [0.0, 5.676, -2.007], [-4.013, 4.257, 0.0], [-4.013, 9.932, 0.0], [0.0, 4.257, 0.0], [-2.007, 8.514, 0.0], [-6.02, 8.514, 0.0], [-2.007, 2.838, 0.0], [-2.007, 7.095, 2.007], [-6.02, 7.095, 2.007], [2.007, 7.095, 2.007], [-4.013, 5.676, 2.007], [-8.027, 5.676, 2.007], [0.0, 5.676, 2.007], [-4.013, 4.257, 4.013], [-4.013, 9.932, 4.013], [0.0, 4.257, 4.013], [-2.007, 8.514, 4.013], [-6.02, 8.514, 4.013], [-2.007, 2.838, 4.013], [-2.007, 7.095, 6.02], [-6.02, 7.095, 6.02], [2.007, 7.095, 6.02], [-4.013, 5.676, 6.02], [-8.027, 5.676, 6.02], [0.0, 5.676, 6.02], [-3.982, 4.296, 8.01], [-3.999, 9.909, 8.026], [-0.052, 4.225, 8.022], [-2.041, 2.796, 8.008], [1.984, 2.853, 8.03], [-1.959, 8.542, 8.028], [1.939, 6.947, 9.928], [-3.953, 5.821, 9.934], [-6.028, 7.093, 10.022], [-4.021, 11.335, 10.023], [-0.073, 5.548, 10.086], [-1.933, 7.214, 10.093], [-2.246, 2.587, 11.903], [-3.781, 4.514, 11.916], [-0.208, 4.018, 12.142], [-1.808, 8.741, 12.156], [-6.016, 8.264, 12.188], [-4.054, 10.164, 12.196], [-7.056, 6.357, 14.033], [-2.106, 4.946, 14.064], [0.028, 7.773, 14.065], [2.738, 5.857, 14.089], [-4.8, 6.861, 14.085], [0.244, 5.31, 14.058], [-2.297, 7.416, 14.062], [-5.043, 9.196, 14.13], [-1.708, 2.54, 14.107], [-4.383, 4.487, 14.111], [0.712, 3.062, 14.133], [-2.777, 9.663, 14.132], [-1.034, 6.357, 14.978], [-0.344, 1.63, 15.024], [-5.733, 5.415, 15.024], [-3.726, 8.212, 15.05], [1.668, 4.504, 15.054], [-3.042, 3.519, 15.059], [-7.054, 6.358, 16.207], [0.296, 5.422, 16.202], [-2.359, 7.292, 16.203], [-1.706, 2.565, 16.229], [-5.045, 9.195, 16.249], [-4.371, 4.475, 16.232], [-2.044, 4.918, 16.235], [-0.023, 7.797, 16.236], [-4.705, 6.844, 16.247], [2.641, 5.868, 16.248], [0.626, 3.038, 16.26], [-2.691, 9.676, 16.26], [-0.702, 3.988, 17.435], [-6.05, 7.779, 17.444], [-3.373, 5.884, 17.435], [1.307, 6.829, 17.432], [-4.04, 10.613, 17.446], [-1.364, 8.726, 17.435], [-2.039, 4.935, 18.377], [0.637, 3.047, 18.389], [-4.712, 6.83, 18.383], [-0.028, 7.778, 18.375], [2.647, 5.886, 18.384], [-2.703, 9.665, 18.389], [-1.71, 2.572, 18.375], [-7.049, 6.357, 18.374], [-4.373, 4.464, 18.379], [0.302, 5.409, 18.361], [-5.041, 9.193, 18.384], [-2.371, 7.308, 18.36], [-0.701, 3.994, 19.612], [-6.05, 7.774, 19.615], [-3.371, 5.888, 19.612], [1.302, 6.829, 19.612], [-4.037, 10.617, 19.614], [-1.366, 8.716, 19.617], [-3.042, 3.515, 19.895], [-0.364, 1.629, 19.892], [-5.713, 5.409, 19.895], [-1.034, 6.362, 19.89], [1.637, 4.462, 19.892], [-3.703, 8.249, 19.895], [-2.04, 4.938, 21.129], [0.636, 3.046, 21.133], [-4.704, 6.83, 21.132], [-0.029, 7.771, 21.147], [2.641, 5.884, 21.123], [-2.702, 9.669, 21.145], [-1.702, 2.572, 21.125], [-7.05, 6.356, 21.118], [-4.375, 4.467, 21.129], [0.302, 5.413, 21.119], [-5.048, 9.192, 21.124], [-2.372, 7.3, 21.132], [-3.04, 3.519, 22.073], [-0.363, 1.624, 22.063], [-5.711, 5.415, 22.072], [-1.036, 6.353, 22.074], [1.64, 4.465, 22.062], [-3.707, 8.25, 22.075]]}}, {"contact_face": "(100)", "contact_strains_percent": [-0.6, -2.2], "area_angstrom2": 68.3, "formula": "B27Be107Ge77", "electron_barrier_eV": 0.58, "hole_barrier_eV": 0.07, "interface_energy_J_per_m2": 1.52, "rough_electron_barriers_at_the_semiconductors_upper_and_lower_faces_from_the_field_in_its_middle_eV": [0.48, 0.68], "k_mesh": [4, 4, 1], "largest_force_eV_per_angstrom": 0.115, "relaxation_settled": true, "thickest_mixed_layer_angstrom": 0.3, "contact_atoms": 134, "contact_atoms_over_3.6_angstrom_from_the_semiconductors": 94, "structure_from_the_learned_potential": {"lattice_angstrom": [[4.013, 5.676, 0.0], [-8.027, 5.676, 0.0], [0.054, 0.029, 41.121]], "species": ["Be", "Be", "Be", "Be", "Be", "Be", "Be", "Be", "Be", "B", "Be", "Be", "B", "B", "Be", "Be", "Be", "Be", "B", "Be", "Be", "Be", "B", "Be", "Be", "Be", "B", "Be", "Be", "Ge", "Be", "Ge", "Ge", "Ge", "Ge", "Ge", "Ge", "Ge", "Ge", "Ge", "Ge", "Ge", "Ge", "Ge", "Ge", "Ge", "Ge", "Ge", "Ge", "Ge", "Ge", "Ge", "Ge", "Ge", "Ge", "Ge", "Ge", "Ge", "Ge", "Ge", "Ge", "Ge", "Ge", "Ge", "Ge", "Ge", "Ge", "Ge", "Ge", "Ge", "Ge", "Ge", "Ge", "Ge", "Ge", "Ge", "Ge", "Ge", "Ge", "Ge", "Ge", "Ge", "Ge", "Ge", "Ge", "Ge", "Ge", "Ge", "Ge", "Ge", "Ge", "Ge", "Ge", "Ge", "Ge", "Ge", "Ge", "Ge", "Ge", "Ge", "Ge", "Ge", "Ge", "Ge", "Ge", "Ge", "Ge", "Be", "Be", "B", "Be", "Be", "B", "Be", "Be", "B", "Be", "Be", "Be", "Be", "Be", "Be", "B", "B", "B", "Be", "Be", "Be", "Be", "Be", "Be", "Be", "Be", "Be", "Be", "Be", "Be", "Be", "Be", "Be", "Be", "Be", "Be", "Be", "Be", "B", "B", "B", "Be", "Be", "Be", "Be", "Be", "Be", "Be", "Be", "Be", "Be", "Be", "Be", "Be", "Be", "Be", "B", "B", "B", "Be", "Be", "Be", "Be", "Be", "Be", "Be", "Be", "Be", "B", "B", "B", "Be", "Be", "Be", "Be", "Be", "Be", "Be", "Be", "Be", "Be", "Be", "Be", "Be", "Be", "Be", "B", "B", "B", "Be", "Be", "Be", "Be", "Be", "Be", "Be", "Be", "Be", "B", "B", "B", "Be", "Be", "Be"], "cartesian_positions_angstrom": [[-7.766, 5.767, -15.509], [-2.42, 1.955, -15.531], [1.0, 4.004, -15.524], [-4.983, 9.695, -15.528], [-1.169, 3.677, -15.54], [-5.1, 3.892, -15.499], [-2.284, 7.815, -15.538], [-1.648, 5.886, -15.491], [-3.865, 5.67, -15.486], [-0.429, 7.632, -15.501], [-4.293, 7.789, -15.444], [0.382, 5.935, -15.463], [2.244, 5.702, -15.476], [-3.117, 9.507, -15.442], [-6.489, 7.518, -15.419], [-2.531, 4.658, -13.992], [-3.75, 2.933, -13.971], [-1.095, 1.087, -13.921], [-1.735, 2.93, -13.922], [-6.359, 4.845, -13.886], [-0.487, 4.67, -13.914], [0.235, 2.755, -13.885], [-4.356, 4.945, -13.807], [-5.225, 6.701, -13.774], [-0.942, 6.762, -13.78], [-3.144, 6.653, -13.756], [-7.126, 6.677, -13.71], [1.68, 4.882, -13.676], [-3.78, 8.766, -13.55], [-4.304, 10.776, -12.492], [-6.355, 7.978, -12.259], [-1.865, 8.078, -12.214], [-4.211, 4.238, -11.852], [-1.99, 3.052, -11.842], [0.272, 4.125, -11.81], [-6.018, 7.238, -10.173], [-7.981, 5.733, -10.118], [-2.009, 6.962, -10.05], [-1.965, 1.432, -9.98], [0.094, 5.666, -9.94], [-4.128, 5.726, -9.925], [-4.013, 9.943, -8.095], [-2.024, 8.472, -8.075], [-6.007, 8.496, -8.058], [-2.003, 2.861, -8.002], [-4.041, 4.232, -7.999], [0.028, 4.235, -7.974], [-2.007, 7.095, -6.02], [-6.02, 7.095, -6.02], [2.007, 7.095, -6.02], [-4.013, 5.676, -6.02], [-8.027, 5.676, -6.02], [0.0, 5.676, -6.02], [-4.013, 4.257, -4.013], [-4.013, 9.932, -4.013], [0.0, 4.257, -4.013], [-2.007, 8.514, -4.013], [-6.02, 8.514, -4.013], [-2.007, 2.838, -4.013], [-2.007, 7.095, -2.007], [-6.02, 7.095, -2.007], [2.007, 7.095, -2.007], [-4.013, 5.676, -2.007], [-8.027, 5.676, -2.007], [0.0, 5.676, -2.007], [-4.013, 4.257, 0.0], [-4.013, 9.932, 0.0], [0.0, 4.257, 0.0], [-2.007, 8.514, 0.0], [-6.02, 8.514, 0.0], [-2.007, 2.838, 0.0], [-2.007, 7.095, 2.007], [-6.02, 7.095, 2.007], [2.007, 7.095, 2.007], [-4.013, 5.676, 2.007], [-8.027, 5.676, 2.007], [0.0, 5.676, 2.007], [-4.013, 4.257, 4.013], [-4.013, 9.932, 4.013], [0.0, 4.257, 4.013], [-2.007, 8.514, 4.013], [-6.02, 8.514, 4.013], [-2.007, 2.838, 4.013], [-2.007, 7.095, 6.02], [-6.02, 7.095, 6.02], [2.007, 7.095, 6.02], [-4.013, 5.676, 6.02], [-8.027, 5.676, 6.02], [0.0, 5.676, 6.02], [0.017, 4.251, 7.987], [-4.041, 4.222, 7.999], [-1.999, 2.862, 8.006], [-6.023, 8.507, 8.038], [-2.027, 8.464, 8.083], [-4.018, 9.928, 8.091], [0.09, 5.717, 9.931], [-4.087, 5.668, 9.962], [-1.96, 1.465, 10.005], [-6.056, 7.079, 10.032], [-2.018, 6.985, 10.082], [3.991, 5.675, 10.152], [0.219, 4.292, 11.899], [-1.967, 3.042, 11.912], [-4.203, 4.21, 11.921], [-1.88, 8.07, 12.263], [-6.003, 8.155, 12.247], [-4.258, 10.862, 12.581], [-3.846, 8.781, 13.523], [1.721, 4.986, 13.782], [-7.077, 6.72, 13.795], [-0.879, 6.788, 13.841], [-3.064, 6.702, 13.86], [-4.3, 4.975, 13.863], [-5.16, 6.728, 13.903], [-6.33, 4.882, 13.96], [-1.675, 2.975, 14.003], [0.27, 2.785, 14.015], [-0.413, 4.706, 14.025], [-2.453, 4.715, 14.044], [-1.038, 1.135, 14.017], [-3.673, 2.993, 14.078], [-6.422, 7.56, 15.494], [-3.068, 9.547, 15.525], [2.302, 5.749, 15.573], [-0.374, 7.674, 15.576], [-4.228, 7.83, 15.521], [0.437, 5.978, 15.557], [-3.794, 5.688, 15.56], [-1.596, 5.931, 15.567], [-5.064, 3.937, 15.564], [1.051, 4.048, 15.598], [-1.138, 3.73, 15.634], [-4.934, 9.732, 15.62], [-2.363, 1.997, 15.625], [-2.222, 7.861, 15.669], [-7.715, 5.79, 15.623], [0.204, 2.797, 17.247], [-2.464, 4.706, 17.236], [-5.144, 6.601, 17.21], [-0.406, 4.755, 17.264], [-3.102, 6.657, 17.266], [-5.783, 8.539, 17.228], [1.77, 5.03, 17.26], [-0.894, 6.904, 17.256], [-3.586, 8.807, 17.235], [-1.677, 2.974, 17.284], [-4.355, 4.887, 17.242], [-7.018, 6.772, 17.238], [-1.002, 1.071, 17.281], [-3.698, 2.982, 17.256], [-6.371, 4.875, 17.266], [-1.134, 3.753, 18.937], [-3.808, 5.64, 18.925], [-6.478, 7.537, 18.918], [1.062, 4.02, 18.93], [-1.613, 5.911, 18.932], [-4.282, 7.8, 18.923], [0.435, 5.969, 18.932], [-2.238, 7.863, 18.914], [-4.919, 9.745, 18.906], [-2.358, 2.021, 18.939], [-5.036, 3.914, 18.929], [-7.705, 5.8, 18.935], [2.316, 5.786, 18.933], [-0.361, 7.681, 18.928], [-3.037, 9.571, 18.924], [0.208, 2.806, 20.599], [-2.468, 4.697, 20.6], [-5.142, 6.592, 20.599], [-0.42, 4.756, 20.602], [-3.098, 6.646, 20.602], [-5.773, 8.536, 20.602], [1.778, 5.016, 20.604], [-0.901, 6.913, 20.602], [-3.581, 8.806, 20.603], [-1.675, 2.981, 20.604], [-4.351, 4.876, 20.602], [-7.022, 6.77, 20.602], [-1.012, 1.078, 20.606], [-3.691, 2.971, 20.604], [-6.364, 4.864, 20.607], [-1.132, 3.748, 22.27], [-3.808, 5.636, 22.277], [-6.479, 7.535, 22.284], [1.063, 4.017, 22.275], [-1.613, 5.907, 22.272], [-4.282, 7.797, 22.283], [0.435, 5.964, 22.272], [-2.239, 7.858, 22.286], [-4.918, 9.742, 22.3], [-2.357, 2.016, 22.269], [-5.037, 3.91, 22.279], [-7.704, 5.798, 22.275], [2.316, 5.782, 22.277], [-0.361, 7.677, 22.276], [-3.037, 9.567, 22.285], [0.207, 2.789, 23.946], [-2.465, 4.696, 23.965], [-5.146, 6.595, 23.99], [-0.406, 4.745, 23.946], [-3.102, 6.65, 23.938], [-5.783, 8.534, 23.981], [1.768, 5.029, 23.946], [-0.894, 6.898, 23.945], [-3.575, 8.795, 23.966], [-1.676, 2.965, 23.927], [-4.354, 4.88, 23.96], [-7.02, 6.764, 23.96], [-0.998, 1.063, 23.933], [-3.695, 2.97, 23.948], [-6.375, 4.871, 23.956]]}, "structure_relaxed_in_r2scan": {"lattice_angstrom": [[4.013, 5.676, 0.0], [-8.027, 5.676, 0.0], [0.05, 0.026, 41.141]], "species": ["Be", "Be", "Be", "Be", "Be", "Be", "Be", "Be", "Be", "B", "Be", "Be", "B", "B", "Be", "Be", "Be", "Be", "B", "Be", "Be", "Be", "B", "Be", "Be", "Be", "B", "Be", "Be", "Ge", "Be", "Ge", "Ge", "Ge", "Ge", "Ge", "Ge", "Ge", "Ge", "Ge", "Ge", "Ge", "Ge", "Ge", "Ge", "Ge", "Ge", "Ge", "Ge", "Ge", "Ge", "Ge", "Ge", "Ge", "Ge", "Ge", "Ge", "Ge", "Ge", "Ge", "Ge", "Ge", "Ge", "Ge", "Ge", "Ge", "Ge", "Ge", "Ge", "Ge", "Ge", "Ge", "Ge", "Ge", "Ge", "Ge", "Ge", "Ge", "Ge", "Ge", "Ge", "Ge", "Ge", "Ge", "Ge", "Ge", "Ge", "Ge", "Ge", "Ge", "Ge", "Ge", "Ge", "Ge", "Ge", "Ge", "Ge", "Ge", "Ge", "Ge", "Ge", "Ge", "Ge", "Ge", "Ge", "Ge", "Ge", "Be", "Be", "B", "Be", "Be", "B", "Be", "Be", "B", "Be", "Be", "Be", "Be", "Be", "Be", "B", "B", "B", "Be", "Be", "Be", "Be", "Be", "Be", "Be", "Be", "Be", "Be", "Be", "Be", "Be", "Be", "Be", "Be", "Be", "Be", "Be", "Be", "B", "B", "B", "Be", "Be", "Be", "Be", "Be", "Be", "Be", "Be", "Be", "Be", "Be", "Be", "Be", "Be", "Be", "B", "B", "B", "Be", "Be", "Be", "Be", "Be", "Be", "Be", "Be", "Be", "B", "B", "B", "Be", "Be", "Be", "Be", "Be", "Be", "Be", "Be", "Be", "Be", "Be", "Be", "Be", "Be", "Be", "B", "B", "B", "Be", "Be", "Be", "Be", "Be", "Be", "Be", "Be", "Be", "B", "B", "B", "Be", "Be", "Be"], "cartesian_positions_angstrom": [[-7.758, 5.787, -15.513], [-2.403, 1.982, -15.537], [1.025, 4.014, -15.496], [-4.97, 9.72, -15.51], [-1.168, 3.721, -15.543], [-5.091, 3.906, -15.5], [-2.282, 7.835, -15.58], [-1.641, 5.924, -15.488], [-3.843, 5.674, -15.49], [-0.43, 7.643, -15.506], [-4.286, 7.817, -15.401], [0.38, 5.94, -15.494], [2.246, 5.725, -15.476], [-3.105, 9.522, -15.449], [-6.495, 7.53, -15.396], [-2.52, 4.691, -14.026], [-3.714, 2.986, -13.981], [-1.096, 1.112, -13.925], [-1.724, 2.966, -13.923], [-6.352, 4.886, -13.916], [-0.484, 4.673, -13.883], [0.22, 2.766, -13.876], [-4.355, 4.951, -13.818], [-5.221, 6.697, -13.754], [-0.932, 6.785, -13.792], [-3.154, 6.674, -13.755], [-7.127, 6.691, -13.701], [1.679, 4.928, -13.68], [-3.735, 8.789, -13.56], [-4.316, 10.793, -12.48], [-6.485, 7.866, -12.185], [-1.873, 8.065, -12.187], [-4.23, 4.223, -11.834], [-1.988, 3.089, -11.8], [0.292, 4.097, -11.748], [-6.023, 7.202, -10.116], [-7.992, 5.712, -10.086], [-2.02, 6.952, -10.022], [-1.962, 1.43, -9.967], [0.093, 5.684, -9.913], [-4.131, 5.71, -9.892], [-4.019, 9.919, -8.073], [-2.026, 8.466, -8.06], [-6.018, 8.494, -8.038], [-2.005, 2.86, -8.0], [-4.04, 4.215, -7.983], [0.025, 4.234, -7.969], [-2.007, 7.095, -6.02], [-6.02, 7.095, -6.02], [2.007, 7.095, -6.02], [-4.013, 5.676, -6.02], [-8.027, 5.676, -6.02], [0.0, 5.676, -6.02], [-4.013, 4.257, -4.013], [-4.013, 9.932, -4.013], [0.0, 4.257, -4.013], [-2.007, 8.514, -4.013], [-6.02, 8.514, -4.013], [-2.007, 2.838, -4.013], [-2.007, 7.095, -2.007], [-6.02, 7.095, -2.007], [2.007, 7.095, -2.007], [-4.013, 5.676, -2.007], [-8.027, 5.676, -2.007], [0.0, 5.676, -2.007], [-4.013, 4.257, 0.0], [-4.013, 9.932, 0.0], [0.0, 4.257, 0.0], [-2.007, 8.514, 0.0], [-6.02, 8.514, 0.0], [-2.007, 2.838, 0.0], [-2.007, 7.095, 2.007], [-6.02, 7.095, 2.007], [2.007, 7.095, 2.007], [-4.013, 5.676, 2.007], [-8.027, 5.676, 2.007], [0.0, 5.676, 2.007], [-4.013, 4.257, 4.013], [-4.013, 9.932, 4.013], [0.0, 4.257, 4.013], [-2.007, 8.514, 4.013], [-6.02, 8.514, 4.013], [-2.007, 2.838, 4.013], [-2.007, 7.095, 6.02], [-6.02, 7.095, 6.02], [2.007, 7.095, 6.02], [-4.013, 5.676, 6.02], [-8.027, 5.676, 6.02], [0.0, 5.676, 6.02], [0.015, 4.244, 7.975], [-4.043, 4.198, 7.978], [-2.003, 2.858, 7.996], [-6.03, 8.503, 8.012], [-2.034, 8.45, 8.069], [-4.029, 9.9, 8.064], [0.095, 5.717, 9.899], [-4.103, 5.63, 9.924], [-1.965, 1.46, 9.981], [-6.072, 7.031, 9.966], [-2.036, 6.95, 10.049], [3.975, 5.654, 10.092], [0.249, 4.223, 11.819], [-1.972, 3.076, 11.859], [-4.246, 4.179, 11.902], [-1.914, 8.052, 12.215], [-6.042, 8.075, 12.18], [-4.255, 10.895, 12.54], [-3.928, 8.794, 13.475], [1.78, 4.955, 13.791], [-7.076, 6.734, 13.766], [-0.908, 6.836, 13.87], [-3.083, 6.727, 13.841], [-4.3, 4.977, 13.858], [-5.156, 6.714, 13.894], [-6.326, 4.9, 13.975], [-1.666, 3.007, 13.992], [0.251, 2.8, 14.009], [-0.398, 4.717, 13.961], [-2.443, 4.748, 14.099], [-1.045, 1.149, 14.02], [-3.634, 3.043, 14.089], [-6.418, 7.568, 15.477], [-3.053, 9.57, 15.522], [2.308, 5.768, 15.569], [-0.374, 7.684, 15.575], [-4.23, 7.854, 15.483], [0.438, 5.981, 15.567], [-3.79, 5.702, 15.553], [-1.594, 5.968, 15.57], [-5.064, 3.952, 15.559], [1.074, 4.056, 15.572], [-1.13, 3.778, 15.624], [-4.92, 9.751, 15.626], [-2.347, 2.024, 15.627], [-2.225, 7.88, 15.678], [-7.701, 5.804, 15.616], [0.212, 2.822, 17.26], [-2.465, 4.717, 17.179], [-5.139, 6.609, 17.224], [-0.413, 4.772, 17.3], [-3.097, 6.666, 17.281], [-5.778, 8.54, 17.216], [1.78, 5.027, 17.253], [-0.896, 6.926, 17.267], [-3.589, 8.828, 17.222], [-1.67, 2.993, 17.278], [-4.351, 4.899, 17.238], [-7.013, 6.785, 17.224], [-0.997, 1.078, 17.28], [-3.698, 2.997, 17.24], [-6.366, 4.879, 17.279], [-1.126, 3.739, 18.941], [-3.825, 5.657, 18.929], [-6.472, 7.544, 18.917], [1.067, 4.033, 18.94], [-1.611, 5.913, 18.911], [-4.279, 7.814, 18.926], [0.441, 5.987, 18.966], [-2.232, 7.874, 18.931], [-4.915, 9.756, 18.901], [-2.35, 2.028, 18.94], [-5.032, 3.928, 18.932], [-7.698, 5.816, 18.937], [2.322, 5.8, 18.936], [-0.354, 7.697, 18.932], [-3.032, 9.584, 18.929], [0.208, 2.806, 20.611], [-2.464, 4.71, 20.605], [-5.14, 6.603, 20.612], [-0.421, 4.757, 20.611], [-3.1, 6.648, 20.612], [-5.77, 8.547, 20.611], [1.776, 5.035, 20.608], [-0.904, 6.904, 20.606], [-3.57, 8.815, 20.606], [-1.668, 2.988, 20.607], [-4.347, 4.889, 20.606], [-7.023, 6.776, 20.608], [-1.007, 1.084, 20.611], [-3.692, 2.976, 20.603], [-6.366, 4.875, 20.614], [-1.123, 3.734, 22.276], [-3.827, 5.649, 22.283], [-6.481, 7.549, 22.298], [1.065, 4.031, 22.278], [-1.614, 5.908, 22.296], [-4.277, 7.809, 22.3], [0.44, 5.984, 22.266], [-2.23, 7.87, 22.289], [-4.917, 9.749, 22.326], [-2.35, 2.025, 22.272], [-5.03, 3.922, 22.284], [-7.693, 5.812, 22.288], [2.32, 5.795, 22.288], [-0.352, 7.692, 22.278], [-3.033, 9.576, 22.293], [0.212, 2.812, 23.949], [-2.464, 4.709, 24.026], [-5.14, 6.599, 24.015], [-0.415, 4.763, 23.925], [-3.096, 6.656, 23.937], [-5.78, 8.534, 24.022], [1.775, 5.02, 23.967], [-0.898, 6.91, 23.946], [-3.58, 8.81, 23.982], [-1.671, 2.983, 23.94], [-4.348, 4.891, 23.97], [-7.014, 6.78, 23.991], [-1.002, 1.075, 23.943], [-3.695, 2.981, 23.967], [-6.366, 4.873, 23.964]]}}, {"contact_face": "(001)", "contact_strains_percent": [6.1, -4.4], "area_angstrom2": 91.1, "formula": "B32Be115Ge104", "electron_barrier_eV": 0.19, "hole_barrier_eV": 0.47, "interface_energy_J_per_m2": 1.27, "rough_electron_barriers_at_the_semiconductors_upper_and_lower_faces_from_the_field_in_its_middle_eV": [0.27, 0.11], "k_mesh": [4, 2, 1], "largest_force_eV_per_angstrom": 0.059, "relaxation_settled": true, "thickest_mixed_layer_angstrom": 0.0, "contact_atoms": 147, "contact_atoms_over_3.6_angstrom_from_the_semiconductors": 99, "structure_from_the_learned_potential": {"lattice_angstrom": [[4.013, 5.676, 0.0], [-12.04, 5.676, 0.0], [-2.829, -1.181, 39.148]], "species": ["Be", "Be", "Be", "Be", "Be", "Be", "Be", "Be", "Be", "Be", "Be", "Be", "Be", "Be", "Be", "Be", "B", "B", "B", "B", "B", "B", "B", "B", "Be", "Be", "Be", "Be", "Be", "Be", "Be", "Be", "Be", "Be", "Be", "Be", "Be", "Be", "Be", "Be", "Be", "Be", "Ge", "Ge", "Ge", "Ge", "Ge", "Ge", "Ge", "Ge", "Ge", "Ge", "Ge", "Ge", "Ge", "Ge", "Ge", "Ge", "Ge", "Ge", "Ge", "Ge", "Ge", "Ge", "Ge", "Ge", "Ge", "Ge", "Ge", "Ge", "Ge", "Ge", "Ge", "Ge", "Ge", "Ge", "Ge", "Ge", "Ge", "Ge", "Ge", "Ge", "Ge", "Ge", "Ge", "Ge", "Ge", "Ge", "Ge", "Ge", "Ge", "Ge", "Ge", "Ge", "Ge", "Ge", "Ge", "Ge", "Ge", "Ge", "Ge", "Ge", "Ge", "Ge", "Ge", "Ge", "Ge", "Ge", "Ge", "Ge", "Ge", "Ge", "Ge", "Ge", "Ge", "Ge", "Ge", "Ge", "Ge", "Ge", "Ge", "Ge", "Ge", "Ge", "Ge", "Ge", "Ge", "Ge", "Ge", "Ge", "Ge", "Ge", "Ge", "Ge", "Ge", "Ge", "Ge", "Ge", "Ge", "Ge", "Ge", "Ge", "Ge", "Ge", "Ge", "Ge", "Be", "Be", "Be", "Be", "Be", "Be", "Be", "Be", "Be", "Be", "Be", "Be", "Be", "Be", "Be", "Be", "Be", "B", "B", "B", "B", "B", "B", "B", "B", "Be", "Be", "Be", "Be", "Be", "Be", "Be", "Be", "Be", "Be", "Be", "Be", "Be", "Be", "Be", "Be", "B", "B", "B", "B", "B", "B", "B", "B", "Be", "Be", "Be", "Be", "Be", "Be", "Be", "Be", "Be", "Be", "Be", "Be", "Be", "Be", "Be", "Be", "Be", "Be", "Be", "Be", "Be", "Be", "Be", "Be", "Be", "Be", "Be", "Be", "Be", "Be", "Be", "Be", "Be", "Be", "Be", "Be", "Be", "Be", "Be", "Be", "Be", "Be", "Be", "Be", "Be", "Be", "Be", "Be", "B", "B", "B", "B", "B", "B", "B", "B"], "cartesian_positions_angstrom": [[-7.209, 8.926, -16.107], [-9.219, 6.092, -16.087], [-2.194, 4.648, -16.109], [-0.198, 7.497, -16.108], [-4.454, 4.294, -16.11], [-6.7, 3.916, -16.078], [-4.7, 6.758, -16.07], [-1.951, 2.174, -16.078], [-2.455, 7.112, -16.075], [2.3, 5.413, -16.049], [0.296, 2.57, -16.044], [-6.948, 6.414, -16.034], [0.05, 5.021, -16.056], [-9.489, 8.62, -16.032], [-4.938, 9.224, -16.035], [-11.489, 5.793, -16.019], [-5.702, 5.34, -14.938], [-3.214, 3.214, -14.943], [-3.679, 8.149, -14.912], [1.283, 3.999, -14.894], [-0.71, 1.166, -14.888], [-1.218, 6.041, -14.9], [-6.177, 10.36, -14.865], [-8.197, 7.548, -14.861], [-4.474, 4.289, -14.018], [-7.205, 8.984, -13.99], [-9.173, 6.1, -13.944], [-1.958, 2.216, -13.943], [-2.371, 7.204, -13.946], [-2.291, 4.676, -13.923], [-0.183, 7.438, -13.929], [-4.865, 9.191, -13.883], [0.016, 4.996, -13.898], [-9.538, 8.696, -13.879], [-11.545, 5.798, -13.86], [-6.667, 3.877, -13.87], [-6.872, 6.372, -13.863], [-4.636, 6.669, -13.837], [2.263, 5.44, -13.819], [0.241, 2.637, -13.789], [-8.189, 7.569, -12.777], [-6.174, 10.357, -12.75], [-10.421, 7.267, -12.284], [-5.948, 7.884, -12.272], [-7.894, 4.925, -12.252], [-8.465, 10.06, -12.174], [-5.312, 2.795, -12.157], [0.964, 6.502, -12.137], [-3.606, 4.677, -11.955], [-1.194, 3.663, -11.922], [-0.301, 5.369, -10.352], [-1.671, 1.777, -10.333], [-1.917, 7.228, -10.065], [-8.139, 11.206, -9.976], [-6.031, 7.169, -9.958], [-10.091, 6.854, -9.928], [-7.962, 5.653, -9.93], [-3.966, 5.899, -9.92], [-0.008, 4.292, -8.095], [-2.005, 2.832, -8.079], [1.926, 2.785, -8.055], [-3.953, 4.313, -8.036], [-5.919, 2.863, -8.007], [-6.036, 8.577, -7.985], [-7.969, 4.202, -7.985], [-8.126, 9.866, -7.969], [-6.02, 7.095, -6.02], [-2.007, 7.095, -6.02], [-10.033, 7.095, -6.02], [-2.007, 1.419, -6.02], [-8.027, 5.676, -6.02], [-4.013, 5.676, -6.02], [0.0, 0.0, -6.02], [0.0, 5.676, -6.02], [-8.027, 4.257, -4.013], [-4.013, 4.257, -4.013], [-8.027, 9.932, -4.013], [0.0, 4.257, -4.013], [-6.02, 8.514, -4.013], [-6.02, 2.838, -4.013], [2.007, 2.838, -4.013], [-2.007, 2.838, -4.013], [-6.02, 7.095, -2.007], [-2.007, 7.095, -2.007], [-10.033, 7.095, -2.007], [-2.007, 1.419, -2.007], [-8.027, 5.676, -2.007], [-4.013, 5.676, -2.007], [0.0, 0.0, -2.007], [0.0, 5.676, -2.007], [-8.027, 4.257, 0.0], [-4.013, 4.257, 0.0], [-8.027, 9.932, 0.0], [0.0, 4.257, 0.0], [-6.02, 8.514, 0.0], [-6.02, 2.838, 0.0], [2.007, 2.838, 0.0], [-2.007, 2.838, 0.0], [-6.02, 7.095, 2.007], [-2.007, 7.095, 2.007], [-10.033, 7.095, 2.007], [-2.007, 1.419, 2.007], [-8.027, 5.676, 2.007], [-4.013, 5.676, 2.007], [0.0, 0.0, 2.007], [0.0, 5.676, 2.007], [-8.027, 4.257, 4.013], [-4.013, 4.257, 4.013], [-8.027, 9.932, 4.013], [0.0, 4.257, 4.013], [-6.02, 8.514, 4.013], [-6.02, 2.838, 4.013], [2.007, 2.838, 4.013], [-2.007, 2.838, 4.013], [-6.02, 7.095, 6.02], [-2.007, 7.095, 6.02], [-10.033, 7.095, 6.02], [-2.007, 1.419, 6.02], [-8.027, 5.676, 6.02], [-4.013, 5.676, 6.02], [0.0, 0.0, 6.02], [0.0, 5.676, 6.02], [-1.914, 2.903, 7.969], [-6.065, 2.897, 7.976], [-3.989, 4.21, 7.993], [-8.121, 4.232, 8.009], [-6.072, 8.453, 8.034], [0.08, 4.305, 8.065], [-8.015, 9.941, 8.076], [-10.012, 8.477, 8.107], [-2.064, 7.121, 9.919], [-6.065, 6.86, 9.911], [-1.936, 1.534, 9.963], [0.036, 5.887, 9.965], [-3.996, 5.603, 9.986], [-8.11, 5.527, 10.081], [3.673, 5.324, 10.318], [-9.714, 7.395, 10.379], [-8.767, 9.111, 11.908], [-6.347, 8.111, 11.936], [-2.142, 8.149, 12.121], [-11.157, 6.466, 12.12], [-8.42, 4.098, 12.12], [-1.442, 2.622, 12.136], [-4.038, 4.872, 12.286], [0.396, 5.448, 12.292], [-1.805, 5.141, 12.776], [1.808, 4.445, 13.768], [-9.8, 5.319, 13.795], [-5.333, 6.12, 13.81], [-0.828, 6.788, 13.796], [-2.558, 1.302, 13.801], [-3.1, 6.453, 13.809], [-5.02, 3.502, 13.846], [-9.992, 7.766, 13.889], [-2.79, 3.633, 13.869], [-0.455, 4.038, 13.882], [-7.672, 8.079, 13.899], [-7.612, 5.527, 13.92], [-8.015, 10.57, 13.91], [-0.293, 1.679, 13.901], [-3.24, 8.844, 13.984], [-5.492, 8.5, 14.0], [-1.794, 5.21, 14.795], [-8.759, 6.706, 14.861], [2.748, 5.915, 14.863], [-6.267, 4.611, 14.886], [0.771, 3.074, 14.893], [-6.762, 9.558, 14.91], [-3.803, 2.38, 14.89], [-4.266, 7.434, 14.935], [-2.515, 1.321, 15.972], [-5.036, 3.506, 16.001], [-3.024, 6.315, 15.996], [-0.502, 4.176, 16.013], [-10.032, 7.722, 16.033], [-7.512, 5.655, 16.044], [-9.775, 5.269, 16.042], [-8.032, 10.583, 16.045], [1.757, 4.53, 16.024], [-0.749, 6.677, 16.018], [-5.268, 5.992, 16.048], [-2.79, 3.823, 16.043], [-7.786, 8.119, 16.074], [-5.525, 8.488, 16.083], [-0.242, 1.664, 16.066], [-3.278, 8.853, 16.113], [-4.022, 4.898, 17.266], [-6.529, 7.048, 17.292], [-9.034, 9.158, 17.29], [0.489, 5.597, 17.25], [-2.02, 7.736, 17.264], [-8.535, 4.206, 17.307], [-11.039, 6.322, 17.293], [-1.508, 2.766, 17.252], [-2.766, 3.827, 18.178], [-5.283, 5.961, 18.191], [-7.786, 8.102, 18.217], [1.747, 4.549, 18.179], [-0.762, 6.662, 18.166], [-3.277, 8.795, 18.222], [-9.794, 5.263, 18.205], [-0.256, 1.714, 18.196], [-3.027, 6.319, 18.176], [-5.535, 8.464, 18.23], [-8.035, 10.581, 18.21], [-2.514, 1.343, 18.163], [-5.03, 3.48, 18.182], [-7.544, 5.633, 18.207], [-10.041, 7.745, 18.211], [-0.508, 4.183, 18.181], [-4.02, 4.895, 19.4], [-6.532, 7.029, 19.429], [-9.046, 9.172, 19.433], [0.492, 5.608, 19.41], [-2.006, 7.717, 19.4], [-8.54, 4.212, 19.429], [-11.048, 6.325, 19.434], [-1.518, 2.766, 19.414], [-1.762, 5.246, 19.685], [-4.28, 7.371, 19.696], [-6.786, 9.525, 19.719], [2.744, 5.972, 19.705], [-3.764, 2.401, 19.685], [-6.282, 4.554, 19.692], [-8.79, 6.679, 19.717], [0.738, 3.14, 19.707], [-2.775, 3.832, 20.912], [-5.269, 5.95, 20.912], [-7.79, 8.102, 20.939], [1.744, 4.556, 20.948], [-0.767, 6.671, 20.91], [-3.262, 8.79, 20.886], [-9.793, 5.262, 20.942], [-0.263, 1.717, 20.941], [-3.018, 6.31, 20.904], [-5.524, 8.455, 20.925], [-8.038, 10.584, 20.938], [-2.521, 1.349, 20.944], [-5.025, 3.471, 20.897], [-7.532, 5.615, 20.931], [-10.046, 7.749, 20.927], [-0.516, 4.191, 20.939], [-1.774, 5.252, 21.837], [-4.271, 7.374, 21.823], [-6.781, 9.512, 21.869], [2.751, 5.976, 21.875], [-3.778, 2.414, 21.835], [-6.278, 4.532, 21.825], [-8.789, 6.677, 21.861], [0.741, 3.14, 21.874]]}, "structure_relaxed_in_r2scan": {"lattice_angstrom": [[4.013, 5.676, 0.0], [-12.04, 5.676, 0.0], [-2.803, -1.163, 39.119]], "species": ["Be", "Be", "Be", "Be", "Be", "Be", "Be", "Be", "Be", "Be", "Be", "Be", "Be", "Be", "Be", "Be", "B", "B", "B", "B", "B", "B", "B", "B", "Be", "Be", "Be", "Be", "Be", "Be", "Be", "Be", "Be", "Be", "Be", "Be", "Be", "Be", "Be", "Be", "Be", "Be", "Ge", "Ge", "Ge", "Ge", "Ge", "Ge", "Ge", "Ge", "Ge", "Ge", "Ge", "Ge", "Ge", "Ge", "Ge", "Ge", "Ge", "Ge", "Ge", "Ge", "Ge", "Ge", "Ge", "Ge", "Ge", "Ge", "Ge", "Ge", "Ge", "Ge", "Ge", "Ge", "Ge", "Ge", "Ge", "Ge", "Ge", "Ge", "Ge", "Ge", "Ge", "Ge", "Ge", "Ge", "Ge", "Ge", "Ge", "Ge", "Ge", "Ge", "Ge", "Ge", "Ge", "Ge", "Ge", "Ge", "Ge", "Ge", "Ge", "Ge", "Ge", "Ge", "Ge", "Ge", "Ge", "Ge", "Ge", "Ge", "Ge", "Ge", "Ge", "Ge", "Ge", "Ge", "Ge", "Ge", "Ge", "Ge", "Ge", "Ge", "Ge", "Ge", "Ge", "Ge", "Ge", "Ge", "Ge", "Ge", "Ge", "Ge", "Ge", "Ge", "Ge", "Ge", "Ge", "Ge", "Ge", "Ge", "Ge", "Ge", "Ge", "Ge", "Ge", "Ge", "Be", "Be", "Be", "Be", "Be", "Be", "Be", "Be", "Be", "Be", "Be", "Be", "Be", "Be", "Be", "Be", "Be", "B", "B", "B", "B", "B", "B", "B", "B", "Be", "Be", "Be", "Be", "Be", "Be", "Be", "Be", "Be", "Be", "Be", "Be", "Be", "Be", "Be", "Be", "B", "B", "B", "B", "B", "B", "B", "B", "Be", "Be", "Be", "Be", "Be", "Be", "Be", "Be", "Be", "Be", "Be", "Be", "Be", "Be", "Be", "Be", "Be", "Be", "Be", "Be", "Be", "Be", "Be", "Be", "Be", "Be", "Be", "Be", "Be", "Be", "Be", "Be", "Be", "Be", "Be", "Be", "Be", "Be", "Be", "Be", "Be", "Be", "Be", "Be", "Be", "Be", "Be", "Be", "B", "B", "B", "B", "B", "B", "B", "B"], "cartesian_positions_angstrom": [[-7.216, 8.918, -16.063], [-9.235, 6.097, -16.043], [-2.214, 4.632, -16.038], [-0.214, 7.482, -16.019], [-4.471, 4.275, -16.071], [-6.706, 3.925, -16.058], [-4.7, 6.763, -16.055], [-1.982, 2.158, -16.044], [-2.466, 7.09, -16.048], [2.269, 5.396, -16.013], [0.271, 2.552, -15.999], [-6.946, 6.436, -16.003], [0.024, 4.999, -16.034], [-9.509, 8.591, -16.007], [-4.951, 9.243, -16.011], [-11.514, 5.764, -15.982], [-5.71, 5.353, -14.911], [-3.245, 3.199, -14.881], [-3.697, 8.156, -14.892], [1.268, 3.974, -14.863], [-0.732, 1.143, -14.84], [-1.236, 6.029, -14.837], [-6.189, 10.36, -14.834], [-8.205, 7.548, -14.839], [-4.483, 4.316, -13.971], [-7.258, 9.019, -13.973], [-9.159, 6.089, -13.935], [-1.998, 2.19, -13.916], [-2.381, 7.217, -13.926], [-2.3, 4.629, -13.867], [-0.205, 7.421, -13.819], [-4.887, 9.177, -13.846], [0.016, 4.985, -13.891], [-9.547, 8.665, -13.859], [-11.552, 5.794, -13.812], [-6.702, 3.899, -13.883], [-6.889, 6.363, -13.817], [-4.702, 6.739, -13.864], [2.278, 5.372, -13.812], [0.244, 2.586, -13.762], [-8.201, 7.555, -12.755], [-6.178, 10.353, -12.722], [-10.405, 7.222, -12.264], [-6.002, 7.911, -12.242], [-7.865, 4.9, -12.218], [-8.526, 10.047, -12.12], [-5.463, 2.891, -12.117], [1.074, 6.388, -12.072], [-3.604, 4.586, -11.879], [-1.214, 3.653, -11.822], [-0.344, 5.409, -10.357], [-1.592, 1.742, -10.327], [-1.938, 7.251, -10.024], [-8.074, 11.189, -9.932], [-6.015, 7.171, -9.939], [-10.045, 6.842, -9.912], [-7.926, 5.662, -9.918], [-3.966, 5.897, -9.908], [-0.001, 4.297, -8.118], [-2.008, 2.82, -8.1], [1.933, 2.788, -8.05], [-3.946, 4.32, -8.027], [-5.928, 2.882, -7.981], [-6.021, 8.572, -7.968], [-7.971, 4.216, -7.975], [-8.107, 9.849, -7.937], [-6.02, 7.095, -6.02], [-2.007, 7.095, -6.02], [-10.033, 7.095, -6.02], [-2.007, 1.419, -6.02], [-8.027, 5.676, -6.02], [-4.013, 5.676, -6.02], [0.0, 0.0, -6.02], [0.0, 5.676, -6.02], [-8.027, 4.257, -4.013], [-4.013, 4.257, -4.013], [-8.027, 9.932, -4.013], [0.0, 4.257, -4.013], [-6.02, 8.514, -4.013], [-6.02, 2.838, -4.013], [2.007, 2.838, -4.013], [-2.007, 2.838, -4.013], [-6.02, 7.095, -2.007], [-2.007, 7.095, -2.007], [-10.033, 7.095, -2.007], [-2.007, 1.419, -2.007], [-8.027, 5.676, -2.007], [-4.013, 5.676, -2.007], [0.0, 0.0, -2.007], [0.0, 5.676, -2.007], [-8.027, 4.257, 0.0], [-4.013, 4.257, 0.0], [-8.027, 9.932, 0.0], [0.0, 4.257, 0.0], [-6.02, 8.514, 0.0], [-6.02, 2.838, 0.0], [2.007, 2.838, 0.0], [-2.007, 2.838, 0.0], [-6.02, 7.095, 2.007], [-2.007, 7.095, 2.007], [-10.033, 7.095, 2.007], [-2.007, 1.419, 2.007], [-8.027, 5.676, 2.007], [-4.013, 5.676, 2.007], [0.0, 0.0, 2.007], [0.0, 5.676, 2.007], [-8.027, 4.257, 4.013], [-4.013, 4.257, 4.013], [-8.027, 9.932, 4.013], [0.0, 4.257, 4.013], [-6.02, 8.514, 4.013], [-6.02, 2.838, 4.013], [2.007, 2.838, 4.013], [-2.007, 2.838, 4.013], [-6.02, 7.095, 6.02], [-2.007, 7.095, 6.02], [-10.033, 7.095, 6.02], [-2.007, 1.419, 6.02], [-8.027, 5.676, 6.02], [-4.013, 5.676, 6.02], [0.0, 0.0, 6.02], [0.0, 5.676, 6.02], [-1.938, 2.897, 7.958], [-6.069, 2.883, 7.968], [-4.005, 4.21, 7.982], [-8.116, 4.217, 7.986], [-6.082, 8.451, 8.025], [0.063, 4.298, 8.041], [-8.015, 9.954, 8.094], [-10.024, 8.485, 8.112], [-2.112, 7.118, 9.906], [-6.06, 6.874, 9.902], [-1.992, 1.533, 9.95], [-0.018, 5.897, 9.91], [-4.015, 5.602, 9.962], [-8.099, 5.536, 10.027], [3.602, 5.338, 10.321], [-9.677, 7.393, 10.36], [-8.743, 9.105, 11.832], [-6.36, 8.172, 11.886], [-2.189, 8.164, 12.104], [-11.175, 6.503, 12.039], [-8.42, 4.12, 12.09], [-1.312, 2.699, 12.096], [-4.046, 4.871, 12.275], [0.36, 5.316, 12.206], [-1.839, 5.148, 12.807], [1.794, 4.453, 13.75], [-9.783, 5.342, 13.814], [-5.282, 6.088, 13.855], [-0.796, 6.74, 13.749], [-2.543, 1.3, 13.83], [-3.098, 6.485, 13.819], [-5.04, 3.495, 13.855], [-9.995, 7.752, 13.902], [-2.794, 3.588, 13.818], [-0.504, 4.036, 13.967], [-7.681, 8.131, 13.878], [-7.598, 5.531, 13.926], [-7.999, 10.584, 13.918], [-0.266, 1.687, 13.898], [-3.254, 8.892, 13.979], [-5.499, 8.486, 13.98], [-1.813, 5.208, 14.778], [-8.747, 6.718, 14.84], [2.746, 5.93, 14.831], [-6.261, 4.611, 14.884], [0.768, 3.08, 14.881], [-6.749, 9.577, 14.883], [-3.806, 2.36, 14.856], [-4.263, 7.446, 14.924], [-2.516, 1.331, 15.99], [-5.034, 3.475, 16.015], [-3.04, 6.299, 15.995], [-0.501, 4.203, 16.045], [-10.023, 7.731, 16.044], [-7.512, 5.66, 16.048], [-9.782, 5.278, 16.033], [-8.025, 10.593, 16.045], [1.765, 4.527, 16.001], [-0.756, 6.667, 16.002], [-5.288, 5.982, 16.058], [-2.798, 3.8, 16.022], [-7.779, 8.126, 16.046], [-5.515, 8.504, 16.077], [-0.235, 1.668, 16.053], [-3.286, 8.84, 16.108], [-4.023, 4.892, 17.228], [-6.516, 7.056, 17.263], [-9.03, 9.17, 17.248], [0.488, 5.603, 17.214], [-2.019, 7.734, 17.233], [-8.523, 4.218, 17.281], [-11.036, 6.332, 17.257], [-1.511, 2.768, 17.219], [-2.761, 3.836, 18.168], [-5.27, 5.967, 18.192], [-7.78, 8.113, 18.202], [1.754, 4.56, 18.17], [-0.754, 6.673, 18.161], [-3.265, 8.803, 18.218], [-9.787, 5.274, 18.199], [-0.251, 1.726, 18.187], [-3.006, 6.305, 18.161], [-5.528, 8.479, 18.225], [-8.026, 10.585, 18.204], [-2.512, 1.343, 18.161], [-5.017, 3.474, 18.177], [-7.534, 5.646, 18.208], [-10.037, 7.76, 18.206], [-0.503, 4.184, 18.178], [-4.009, 4.897, 19.408], [-6.524, 7.046, 19.427], [-9.04, 9.182, 19.434], [0.499, 5.615, 19.417], [-1.998, 7.716, 19.407], [-8.534, 4.223, 19.427], [-11.044, 6.335, 19.433], [-1.514, 2.77, 19.416], [-1.76, 5.257, 19.69], [-4.262, 7.362, 19.696], [-6.78, 9.538, 19.721], [2.748, 5.979, 19.707], [-3.759, 2.408, 19.688], [-6.27, 4.544, 19.696], [-8.784, 6.695, 19.717], [0.743, 3.153, 19.709], [-2.766, 3.836, 20.927], [-5.26, 5.952, 20.914], [-7.777, 8.111, 20.943], [1.745, 4.573, 20.958], [-0.758, 6.673, 20.927], [-3.252, 8.785, 20.896], [-9.786, 5.277, 20.946], [-0.26, 1.733, 20.946], [-3.014, 6.31, 20.938], [-5.523, 8.449, 20.922], [-8.03, 10.596, 20.95], [-2.512, 1.364, 20.956], [-5.02, 3.47, 20.924], [-7.528, 5.616, 20.927], [-10.037, 7.762, 20.94], [-0.507, 4.206, 20.951], [-1.767, 5.254, 21.879], [-4.269, 7.38, 21.857], [-6.772, 9.527, 21.882], [2.76, 5.988, 21.896], [-3.771, 2.419, 21.876], [-6.273, 4.541, 21.851], [-8.777, 6.69, 21.872], [0.753, 3.151, 21.896]]}}], "notes_on_the_results": {"notes": ["at electron barriers under 0.28 eV the Fermi level is inside r²SCAN's own conduction band, whose electrons may hold the barrier up", "at hole barriers under 0.02 eV the Fermi level is inside r²SCAN's own valence band, whose holes may hold the barrier up"]}, "run_times": ["structure search with the learned potential PET-MAD, 3 runs (186 to 251 atoms): 1,462 to 1,993 s each on 16 vCPUs (AMD EPYC).", "r²SCAN relaxation in our DFT code, 3 runs (186 to 251 atoms): 141 to 437 s each on 16 vCPUs (AMD EPYC).", "r²SCAN single point in our DFT code (186 atoms): 684 s on 16 vCPUs (AMD EPYC).", "r²SCAN single point in our DFT code (211 atoms): 262 s on 16 vCPUs (AMD EPYC).", "r²SCAN single point in our DFT code (251 atoms): 123 s on 60 vCPUs (AMD EPYC)."]}